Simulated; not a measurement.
{"formula": "SrAgAs", "space_group": "P6_3/mmc", "property": "spin–orbit splittings at the band edges", "method": {"name": "r²SCAN with spin–orbit coupling", "program": "dft", "known_error": "In our tests on 11 semiconductors with no atom heavier than tellurium, r²SCAN's split-off energies were typically 5% under the measured ones (in Carrier and Wei, arXiv:cond-mat/0403409), while its gaps are usually too narrow, and its spin splittings have had only one test against measurement (Sakano et al., arXiv:1205.3005)."}, "notes": ["The bands, and so the gap, were made self-consistent with spin–orbit coupling, with no atom moved.", "The crystal has an inversion, which with time reversal keeps every level twofold, so no band's spins are split."], "caution": "The crystal's structure or ground state is in some doubt; see the notes after the results.", "structure": {"cell": {"a": 4.537, "c": 8.381}, "sites": [["Sr", "2a", 0, 0, 0], ["Ag", "2c", "1/3", "2/3", 0.25], ["As", "2d", "1/3", "2/3", 0.75]], "relaxed_in": "r²SCAN", "starting_structure": "a measured one from the Crystallography Open Database"}, "values": {"r²SCAN_gap_without_the_coupling_eV": 0.1, "r²SCAN_gap_with_the_coupling_eV": 0.06, "valence_top_at": "Γ", "conduction_bottom_at": "Γ", "valence_spin_splitting_meV": 0, "valence_spin_splitting_coefficient_α_eV_Å": 0, "conduction_spin_splitting_meV": 0, "conduction_spin_splitting_coefficient_α_eV_Å": 0}, "ground_state": {"method": "r²SCAN", "program": "dft", "energy_above_hull_meV_per_atom": 0, "magnetic_order": "none"}, "notes_on_the_results": {"notes": ["Without the coupling, neither edge is a threefold level that lies clear of the other bands, so no split-off energy is given.", "The remaining notes are on the crystal's structure and ground state.", "Learned potentials relaxed some other structures of this formula and put them higher, and DFT didn't calculate them, so one may still be lower.", "In r²SCAN, a gap as narrow as this crystal's is often half the real one, or less."]}, "run_times": {"this_property": ["r²SCAN+SOC single point with band energies (6 atoms, 144 k-points, with a search for the band edges): 22 s on 16 vCPUs (AMD EPYC)."]}}